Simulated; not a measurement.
{"formula": "ZnTa2O6", "space_group": "Pbcn", "property": "point defect", "of": {"defect": "interstitial H"}, "method": {"name": "r²SCAN supercell at one k-point, searched from several starting structures in PBEsol, corrected for its size, and set against HSE06's band edges", "program": "VASP 6.6.1, with our DFT code for the band edges and the permittivity, and pydefect 0.10.1 for the correction", "known_error": "Hydrogen's levels were 0.07 eV from measured ones on average in eight semiconductors, though in wide gaps it came out deep where a shallow state is also seen; formation energies were 0.5 eV off for Schottky and Frenkel pairs, nearly all in halides, and a like calculation of neutral oxygen vacancies was 0.8 eV off."}, "notes": ["Charges from +1 to −1 were calculated, in a supercell of 144 atoms whose images lie 10.1 Å apart. There, at one mean-value k-point, away from Γ, VASP relaxed eleven defect structures with PBEsol, and then, with r²SCAN, the best at each charge that the defect held. A relaxation stops, often at its first step in the second functional, once it is predicted to gain under 4 meV more in the first or 8 meV in the second, and that gain is counted. One that runs out of steps may have up to 50 meV left. The size correction (after Kumagai and Oba) uses a static permittivity of 27 to 52 by axis.", "The remaining notes are on the crystal's structure and ground state.", "In a wide-gap oxide of Ti, V, Nb, Ta, Mo or W, the gap in r²SCAN is typically 0 to 15% below the measured edge of absorption, by our tests."], "caution": "Some of these results are doubtful; see the notes after them.", "values": {"host_band_gap_eV": 4.65, "stable_charges": [1, -1], "further_charges_may_be_stable": true, "transition_levels": [{"charges": "+1/-1", "above_valence_band_eV": 4.52, "below_conduction_band_eV": 0.13}], "formation_energy_with_fermi_level_at_valence_band_top_eV": {"+1": -2.64, "-1": 6.41}, "formation_energy_with_fermi_level_in_mid_gap_eV": -0.31, "growth_for_these_energies": {"favours_the_defect": "most", "chemical_potentials_from_elements_at_0_K_eV": {"H": -0.71}, "in_equilibrium_with": ["H₂ gas at 1000 K and 1 bar"]}}, "structure": {"cell": {"a": 4.707, "b": 17.119, "c": 5.059}, "sites": [["Zn", "4c", 0, 0.1022, 0.25], ["Ta", "4c", 0, 0.444, 0.25], ["Ta", "4c", 0, 0.7802, 0.25], ["O", "8d", 0.2187, 0.4646, 0.5719], ["O", "8d", 0.2299, 0.1286, 0.5987], ["O", "8d", 0.239, 0.2106, 0.0738]], "relaxed_in": "r²SCAN", "starting_structure": "a measured one from the Crystallography Open Database"}, "ground_state": {"method": "r²SCAN", "program": "our DFT code", "energy_above_hull_meV_per_atom": 0, "magnetic_order": "none"}, "notes_on_the_results": {"notes": ["Aligned by the mean electrostatic potential, HSE06's valence-band top lies 0.80 eV below r²SCAN's, and its conduction-band bottom 0.35 eV above r²SCAN's, whose gap is 3.50 eV with the supercell's settings. These values leave out spin–orbit coupling, which narrows the ground state's gap by 0.09 eV. Unless it is said below, a deep level stays put while those edges move, so its depth changes by that edge's shift.", "The level (+1/−1) is where those two charges cross, but the charge 0 may be stable between them, since the search for a trapped electron found only one that has at most a quarter of its orbital on any one atom, and whose depth this method can't give. The charge of −1 may not be stable at all, since the state at a charge of 0 may lie lower.", "At a charge of +1, it has 1 O at 1.04 Å. At a charge of −1, it has 1 Ta at 1.70 Å and 3 O at 1.97 to 2.04 Å.", "These further numbers aren't settled. At a charge of 0 the search for a trapped electron found one that is bound by 0.27 eV, but only 24% of it lies on its leading atom. The distortion that traps the electron costs 0.30 eV, so that its light would peak at 4.08 eV.", "H₂ is taken as no richer than at 1000 K and 1 bar, and all else is at 0 K. Steam and hydrogen's other gaseous compounds are counted only as solids at 0 K, so in a crystal that hydrogen reduces easily the true formation energy is higher. With the Fermi level less than 2.64 eV above the valence-band top its energy is below zero, so it would form until it had pushed the Fermi level back.", "The level (+1/−1) lies inside r²SCAN's own conduction band, and would leave the gap if it moved with that edge to HSE06's. Only its likeliest places were calculated, so a lower one may have been missed. Only the nearest neighbours are listed, so longer bonds may be left out. In such a compound of Ta, HSE06's gap may be too wide as well as too narrow, and the levels' depths err with it. The edges' error also passes into the formation energies of charged states, and of those with a shallow or localised carrier."]}, "run_times": {"this_property": ["Our DFT code, r²SCAN single point (36 atoms, 24 k-points): 17 s on 4 vCPUs (AMD EPYC).", "Our DFT code, HSE06 single point with band energies (36 atoms, 18 k-points, bands at 5 k-points): 3.6 min on 16 vCPUs (AMD EPYC).", "Our DFT code, r²SCAN single point with band energies (36 atoms, 50 k-points, bands at 4 k-points): 11 s on 16 vCPUs (AMD EPYC).", "Our DFT code, r²SCAN DFPT Γ-point phonons, permittivity and Born charges with their ground state (36 atoms, 24 k-points, further k-points of its own for the field's response): 2.3 min on 16 vCPUs (AMD EPYC).", "pydefect, finite-size charge corrections, 16 runs: 2 to 7 s each on 4 vCPUs (AMD EPYC), summing to 57 s.", "Its runs, timed or not, include those on the perfect crystal, and any on an element, but not those behind its hull of competing phases."]}}